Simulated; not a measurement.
{"formula": "HfFe5P3", "space_group": "P2_1/m", "property": "relaxed structure and formation energy", "method": {"name": "r²SCAN", "program": "dft", "known_error": "On magnetic metals in our tests, it missed measured formation enthalpies by 0.08 eV per atom and volumes by 2% on average. Its competing phases and elements may have used any of our builds. Put on one zero, their energies agreed within 0.13 meV per atom in nine of ten, but about one magnetic run in fifty ended in another state."}, "notes": ["A learned potential took the relaxation's first steps, and DFT finished it. No distortion of lower symmetry was looked for, except any that an order of spins or orbitals brings, so the crystal may be unstable against one.", "The values with spin–orbit coupling rest on a further run, with no atom moved and the spins started along c. All the others leave it out.", "The hull is built from a list of measured and predicted phases of these elements, in the same method. Most of those were relaxed by a learned potential and then loosely by DFT, which in a few left the potential's cell as it was.", "In our tests the cohesive energies of 22 transition metals missed by 0.4 eV per atom on average, and a compound carries its elements' errors in proportion.", "The states at the Fermi level are averaged over about 0.1 eV.", "A label such as Fe1 counts that element's sites, in the structure's order.", "The formation energy is relative to hcp Hf, ferromagnetic bcc Fe and black P (measured enthalpies usually start from red P or else from white P, which lies higher).", "r²SCAN puts the magnetic metals Cr, Fe and Co too low in energy beside many of their compounds, so one that has been made can seem unstable, most of all where that element is among its competing phases. In our tests, the formation energies of CoSb, Co₂P, Zr₂Co, HfCo₂, FeGe, FeSi and Cr₃Si lay about 0.1 to 0.2 eV per atom above measured ones, but those of Pt's alloys with Cr or Fe (CrPt₃, FePt, FePt₃ and Fe₃Pt) lay about as far below.", "r²SCAN can give a metal moments that are too large, or that the real one lacks, and can choose the wrong order."], "caution": "Some of these results are doubtful; see the notes after them.", "values": {"formation_energy_eV_per_atom": -0.567, "energy_above_hull_meV_per_atom": 5, "cohesive_energy_eV_per_atom": 4.99, "band_gap_eV": 0.0, "states_at_fermi_level_per_eV_per_atom": 0.4, "unenhanced_sommerfeld_coefficient_mJ_per_K2_per_mol_of_atoms": 0.95, "density_g_per_cm3": 8.53, "volume_Å3_per_atom": 11.92, "magnetic_order": "ferrimagnetic", "kind_of_order_is_decided_in_this_method": false, "net_moment_μB_per_formula_unit": 4.89, "formation_energy_with_spin_orbit_eV_per_atom": -0.566, "band_gap_with_spin_orbit_eV": 0.0, "states_at_fermi_level_with_spin_orbit_per_eV_per_atom": 0.41, "dimensions_of_bonding": 3, "is_polar": false, "nearest_neighbours_Å": {"Fe–P": 2.12, "Hf–P": 2.72}, "neighbours": {"Hf": "6 P (2 at 2.72, 2 at 2.73 and 2 at 2.75 Å) and 12 Fe at 2.89 to 3.32 Å [HfP₆ trigonal prism; 2 more P at 3.66 to 3.68 Å]", "Fe1 and Fe3": "4 P at 2.12 to 2.32 Å, 5 Fe at 2.51 to 2.75 Å and 3 Hf at 2.89 to 3.00 Å [FeP₄ tetrahedron, angles 104 to 111°]", "Fe2": "4 P (1 at 2.24, 1 at 2.28 and 2 at 2.35 Å), 7 Fe at 2.44 to 2.86 Å and 1 Hf at 2.98 Å", "Fe4": "5 P (1 at 2.26, 2 at 2.42 and 2 at 2.45 Å), 8 Fe at 2.59 to 2.86 Å and 2 Hf at 3.25 and 3.32 Å", "Fe5": "4 P (1 at 2.28, 1 at 2.32 and 2 at 2.44 Å), 5 Fe (2 at 2.43, 2 at 2.44 and 1 at 2.66 Å) and 3 Hf (1 at 3.10 and 2 at 3.16 Å) [FeP₄ tetrahedron, angles 97 to 118°]", "P1 and P2": "7 Fe at 2.12 to 2.45 Å and 2 Hf at 2.72 to 2.73 Å", "P3": "7 Fe (2 at 2.22, 1 at 2.26 and 4 at 2.32 Å) and 2 Hf at 2.75 Å"}, "shortest_distances_of_other_pairs_Å": {"Hf–Hf": 3.67}, "lowest_mixture_of_other_formulas": [{"formula": "Hf2Fe12P7", "space_group": "P-6", "share_of_atoms": 0.933, "formation_energy_eV_per_atom": -0.529, "structure_is_by_analogy": true}, {"formula": "HfFeP", "space_group": "P-62m", "share_of_atoms": 0.067, "formation_energy_eV_per_atom": -0.975, "structure_is_by_analogy": true}], "energy_above_that_mixture_meV_per_atom": -8}, "structure": {"cell": {"a": 6.482, "b": 3.669, "c": 9.161, "beta": 100.11}, "sites": [["Hf", "2e", 0.1958, 0.25, 0.2905], ["Fe", "2e", 0.0792, 0.25, 0.5929], ["Fe", "2e", 0.3748, 0.25, 0.0119], ["Fe", "2e", 0.4665, 0.25, 0.5924], ["Fe", "2e", 0.687, 0.25, 0.2309], ["Fe", "2e", 0.8761, 0.25, 0.9953], ["P", "2e", 0.0968, 0.25, 0.8272], ["P", "2e", 0.5657, 0.25, 0.8254], ["P", "2e", 0.7456, 0.25, 0.4818]], "relaxed_in": "r²SCAN", "before_relaxation": {"source": "a guess, made by putting other elements into another crystal's structure, and relaxing or resizing it with learned potentials", "space_group": "P2_1/m", "cell": {"a": 6.556, "b": 3.565, "c": 9.184, "beta": 99.96}, "sites": [["Hf", "2e", 0.1976, 0.25, 0.2929], ["Fe", "2e", 0.0772, 0.25, 0.5922], ["Fe", "2e", 0.3722, 0.25, 0.0093], ["Fe", "2e", 0.4686, 0.25, 0.5921], ["Fe", "2e", 0.6878, 0.25, 0.2281], ["Fe", "2e", 0.8763, 0.25, 0.9917], ["P", "2e", 0.0984, 0.25, 0.8252], ["P", "2e", 0.5631, 0.25, 0.8251], ["P", "2e", 0.7456, 0.25, 0.479]]}}, "notes_on_the_results": {"notes": ["A like structure relaxes to a lower minimum, which may have another magnetic order, so the kind of order isn't decided.", "Through its 6 P, Hf shares faces with 2 Hf, edges with 12 Fe, and corners with 18 Fe. Through their 4 P, Fe1, Fe3 and Fe5 each share edges with 3 Hf and 5 Fe, and corners with 2 Hf and 14 Fe (Fe–P–Fe 90 to 146°). Through its 4 P, Fe2 shares edges with 1 Hf and 7 Fe, and corners with 6 Hf and 10 Fe (Fe–P–Fe 90 to 138°). Through its 5 P, Fe4 shares edges with 2 Hf and 10 Fe, and corners with 6 Hf and 10 Fe (Fe–P–Fe 116 to 138°).", "The crystal lies 5 meV per atom above another structure of this formula, one built by analogy with a form of ZrCr₅P₃, in space group P2_1/m, which starts out like this one and relaxes to a lower minimum. That structure has a formation energy of −0.572 eV per atom and 12.0 Å³ per atom, and is listed with 18 atoms in its primitive cell. On its own mesh of k-points, that structure's gap is zero in r²SCAN (a full calculation may find another magnetic order, and a gap that differs by about 1 eV)."]}, "run_times": {"relaxation_and_ground_state": ["The learned potential PET-OMat, first guess at the structure, which DFT may not use (18 atoms): 14 s on 4 vCPUs (AMD EPYC).", "r²SCAN single point, with its SCF unconverged (18 atoms, 48 k-points, spin-polarised): 6.9 min on 4 vCPUs (Intel Xeon).", "r²SCAN single point, 11 runs (18 atoms, spin-polarised): from 90 s (48 k-points) to 19 min (210 k-points, light settings) on 16 vCPUs, summing to 88 min.", "r²SCAN relaxation, 10 runs: from 31 s (18 atoms, 168 k-points, 7 steps) to 3.3 min (36 atoms, 108 k-points, spin-polarised, 12 steps) on 16 vCPUs, summing to 18 min.", "r²SCAN single point, 81 runs: from 11 s (18 atoms, 210 k-points, light settings) to 2.5 min (36 atoms, 120 k-points, spin-polarised, light settings) on 16 vCPUs, summing to 65 min.", "r²SCAN relaxation, with its SCF unconverged (18 atoms, 150 k-points, spin-polarised, 2 steps): 5.2 min on 16 vCPUs (AMD EPYC).", "r²SCAN relaxation (18 atoms, 150 k-points, spin-polarised, 12 steps): 28 min on 16 vCPUs (AMD EPYC).", "r²SCAN single point with band energies (18 atoms, 392 k-points, bands at 306 k-points, spin-polarised): 40 s on 16 vCPUs (AMD EPYC).", "r²SCAN single point with density of states (18 atoms, 80 k-points, 640-point k-mesh for the density of states, spin-polarised): 23 s on 16 vCPUs (AMD EPYC).", "r²SCAN+SOC single point with density of states (18 atoms, 80 k-points, 640-point k-mesh for the density of states): 4.9 min on 16 vCPUs (Intel Xeon).", "Together these used 57 vCPU-hours."]}}